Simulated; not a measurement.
{"formula": "Y2Si2O7", "space_group": "P2_1/c", "property": "point defect", "of": {"defect": "Pr on Y's site"}, "method": {"name": "HSE06 supercell at one k-point, with the atoms held where r²SCAN left them after a search in PBEsol, and corrected for its size, with the 4f electrons of Pr held in the core, as many as Pr³⁺ has", "program": "VASP 6.6.1, with our DFT code for the band gap and the permittivities, and pydefect 0.10.1 for the correction", "known_error": "This sort of defect wasn't checked systematically, but donors' levels deeper than 0.1 eV were 0.3 eV from measured ones on average, and anion vacancies' 0.5 eV; any level at which the 4f shell of Pr gains or loses an electron is missing, and so is any charge that needs one."}, "notes": ["Charges from +2 to −2 were calculated, in a supercell of 88 atoms whose images lie 10.4 Å apart. There, at one mean-value k-point, away from Γ, VASP relaxed 15 defect structures with PBEsol, and then, with r²SCAN, the best at each charge that the defect held. A relaxation stops, often at its first step in the second functional, once it is predicted to gain under 4 meV more in the first or 8 meV in the second, and that gain is counted. One that runs out of steps may have up to 50 meV left. The size correction (after Kumagai and Oba) uses a static permittivity of 8.5 to 10.3 by axis.", "An electron that might trap itself beside it wasn't sought.", "The remaining notes are on the crystal's structure and ground state.", "The gap in r²SCAN is typically 20 to 30% too narrow, by our tests."], "caution": "Some of these results are doubtful; see the notes after them.", "structure": {"cell": {"a": 4.701, "b": 10.852, "c": 5.595, "beta": 96.09}, "sites": [["Y", "4e", 0.388, 0.1507, 0.5927], ["Si", "4e", 0.1405, 0.6118, 0.3566], ["O", "2a", 0, 0, 0], ["O", "4e", 0.1178, 0.2019, 0.2512], ["O", "4e", 0.2946, 0.5513, 0.135], ["O", "4e", 0.3771, 0.6823, 0.5399]], "relaxed_in": "r²SCAN", "starting_structure": "a calculated one from the Materials Project"}, "values": {"stable_charges": null, "transition_levels": null}, "ground_state": {"method": "r²SCAN", "program": "our DFT code", "energy_above_hull_meV_per_atom": 0, "magnetic_order": "none"}, "notes_on_the_results": {"notes": ["VASP then ran HSE06 on two of the defect's structures and on the perfect cell, with the atoms held. Those are the states that were stable in r²SCAN or might become so, and the hybrid hasn't tested any other charge. The valence-band top is the perfect cell's highest level, moved by r²SCAN's step from its k-point to the true top, and the gap of 6.7 eV is HSE06's by our DFT code.", "Its levels in HSE06 aren't settled, since the study in r²SCAN, with self-interaction taken out, traps a hole on it, and the hybrid binds it less than that study does, and by under 0.6 eV if at all, on a structure from that study.", "Counting from the valence-band top, the study from r²SCAN's energies, in the same gap, has (+1/0) at 0.90 eV. That study's energy at a charge of +1 isn't plain r²SCAN's, whose self-interaction tends to spread a carrier. The trapped hole's energy is taken from its orbital, as calculated in the same structure without that carrier. Not all of that study's levels are settled.", "These further numbers aren't settled. By HSE06's own states, at +1 and 0, (+1/0) lies 0.13 eV above the valence-band top.", "Another form of this crystal is 1 meV per atom lower, so this one may be unstable to a distortion that this supercell can't hold."]}, "run_times": {"this_property": ["Our DFT code, r²SCAN single point (22 atoms, 40 k-points): 12 s on 4 vCPUs (Intel Xeon 6975P-C).", "Our DFT code, HSE06 single point with band energies (22 atoms, 20 k-points, bands at 3 k-points): 71 s on 16 vCPUs (AMD EPYC).", "Our DFT code, r²SCAN single point with band energies (22 atoms, 72 k-points, bands at 4 k-points): 15 s on 4 vCPUs (AMD EPYC).", "Our DFT code, r²SCAN DFPT Γ-point phonons, permittivity and Born charges with their ground state (22 atoms, 40 k-points, further k-points of its own for the field's response): 2.4 min on 4 vCPUs (Intel Xeon 6975P-C).", "pydefect, finite-size charge corrections, 24 runs: 2 to 5 s each on 4 vCPUs (AMD EPYC), summing to 75 s.", "Its runs, timed or not, include those on the perfect crystal, and the semilocal search for the defect's structures."]}}